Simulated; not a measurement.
{"formula": "ZnSe", "space_group": "F-43m", "property": "point defect", "of": {"defect": "W on Zn's site"}, "method": {"name": "HSE06 supercell at one k-point, with the atoms relaxed from where r²SCAN left them after a search in PBEsol, and corrected for its size, with r²SCAN's changes of energy in a larger supercell of 128 atoms", "program": "VASP 6.6.1, with our DFT code for the band gap and the permittivities, and pydefect 0.10.1 for the correction", "known_error": "Twelve levels of V to Ni in five semiconductors, none an oxide or halide, lay 0.2 eV too near the valence band on average and up to 0.75; those tests had no larger supercell, no relaxation in the hybrid and no 4d or 5d guest. This method failed a later check on impurities of many sorts, though it would have passed without the cases in Ge. It missed 11 of 52 measured levels, and we allowed at most a fifth. With each missed one put at a band edge, it was off by 17% of the gap on average, and a guess of mid-gap by 24%. That leaves out 54 more, which it hadn't settled or hadn't been run for. Of the 33 in hosts other than Ge it missed 2, and was off by 9%, against that guess's 24%."}, "notes": ["Where W has a partly filled d or f shell, its levels are less sure, since its starting structures and spins come from semilocal functionals, and a hybrid too can misplace such a shell.", "Each charge's spin was chosen at a k-point that splits degenerate levels, and in PBEsol unless another came close there, so a higher one may be the true one. Only the nearest neighbours are listed, so longer bonds may be left out.", "Spin–orbit coupling is left out, though it is strong in the 5d shell of W, so any level or spin that involves that shell is less sure.", "The remaining notes are on the crystal's structure and ground state.", "The gap in r²SCAN is typically 20 to 30% too narrow, by our tests."], "caution": "Some of these results are doubtful; see the notes after them.", "values": {"host_band_gap_eV": 2.42, "stable_charges": [2, 1, 0], "transition_levels": [{"charges": "+2/+1", "above_valence_band_eV": 1.19, "below_conduction_band_eV": 1.23}, {"charges": "+1/0", "above_valence_band_eV": 2.03, "below_conduction_band_eV": 0.39}], "capture_of_a_carrier": {"charge_before": 2, "captures": "electron", "zero_phonon_line_eV": 1.23, "relaxation_energy_eV": 0.36, "mean_phonon_energy_meV": 22, "huang_rhys_factor": 16.8, "classical_barrier_to_nonradiative_capture_eV": 0.52, "emission_peak_if_radiative_eV": 0.87, "emission_width_at_300_K_eV": 0.33}}, "structure": {"cell": {"a": 5.666}, "sites": [["Zn", "4a", 0, 0, 0], ["Se", "4c", 0.25, 0.25, 0.25]], "relaxed_in": "r²SCAN", "starting_structure": "a measured one from the Crystallography Open Database"}, "ground_state": {"method": "r²SCAN", "program": "our DFT code", "energy_above_hull_meV_per_atom": 0, "magnetic_order": "none"}, "notes_on_the_results": {"notes": ["Charges from +4 to −2 were calculated, in a supercell of 54 atoms whose images lie 12.0 Å apart. There, at one mean-value k-point, away from Γ, VASP relaxed 30 defect structures with PBEsol, and then, with r²SCAN, the best at each charge that the defect held. A relaxation stops, often at its first step in the second functional, once it is predicted to gain under 4 meV more in the first or 8 meV in the second, and that gain is counted. One that runs out of steps may have up to 50 meV left. The size correction (after Kumagai and Oba) uses a static permittivity of 9.5.", "VASP then relaxed the perfect cell and seven of the defect's structures in HSE06, on the same lattice. The perfect cell's atoms hardly moved. The valence-band top is the perfect cell's highest level, moved by r²SCAN's step from its k-point to the true top, and the gap of 2.4 eV is HSE06's by our DFT code.", "With r²SCAN, VASP also relaxed the states that are stable or nearly so in a larger supercell, of 128 atoms whose images lie 16.0 Å apart, and corrected them likewise. That changed their energies by −0.02 eV at +3, +0.04 eV at +2, +0.07 eV at +1 and +0.03 eV at 0. HSE06 wasn't run in that cell, and its energies at those charges are given the same changes.", "As the Fermi level rises through the gap, the defect's charge goes from +2 to +1, then 0. (+2/+1) lies 1.19 eV above the valence-band top and 1.23 eV below the conduction-band bottom. (+1/0) lies 2.03 eV above the valence-band top and 0.39 eV below the conduction-band bottom. No negative state was found to be stable in the gap.", "Counting from the valence-band top, the study from r²SCAN's energies, in the same gap, has (+2/+1) at 1.25 eV; (+1/0) at 1.97 eV.", "At a charge of +2, with two unpaired electrons and 90% of the atoms' spin on one W, it has 4 Se at 2.43 Å, where Zn had 4 Se at 2.45 Å. At a charge of +1, with three unpaired electrons and 91% of the atoms' spin on one W, it has 4 Se at 2.47 Å, where Zn had 4 Se at 2.45 Å. At a charge of 0, it has 4 Se at 2.45 Å, where Zn had 4 Se at 2.45 Å.", "The defect's own relaxation in HSE06 gained 0.01 eV at +4, 0.01 eV at +3, 0.02 eV at +2, 0.00 eV at +1, 0.02 eV at 0, 0.02 eV at −1 and 0.04 eV at −2.", "At a charge of +2 the defect can capture an electron from the conduction-band bottom, which frees 1.23 eV. The atoms then move, by 3.9 amu^½ Å in mass-weighted distance, and give 0.36 eV to phonons, so the emission peaks at 0.87 eV. Of that relaxation, 0.07 eV is the correction for the cell's size, mostly for the ions' polarisation beyond it. The motion and its forces are only those within the cell. By the forces that set off that motion, the phonons' mean energy is 22 meV, and so the Huang–Rhys factor is 17. That makes the band 0.21 eV wide at half its height in the cold, and 0.33 eV at 300 K. The two states' parabolas cross 0.52 eV up, which is the classical barrier to capture without light. Any error in HSE06's gap passes into these energies. Stiff modes rule the phonons' mean energy, so the Huang–Rhys factor is a lower bound. This isn't the light of a transition within W's own d or f shells, which wasn't calculated. In our one test, HSE06 put the emission of C in GaN 0.6 eV too low.", "In r²SCAN another spin lay about as low at a charge of +1 and 0. The hybrid may not have been run with that spin, so such a charge may be more stable than it seems here.", "HSE06 often makes so wide a gap too narrow, by a few tenths of an eV or, in the widest, by over 2 eV, so levels may lie further from one edge or both than is given, and one just inside the true gap may be missed.", "The functionals r²SCAN, HSE06 and DD-RSH-CAM agree that this defect can turn positive (a donor level), and that it is stable at a charge of +2, +1 and 0. A level counts here however deep it is, and needn't dope the crystal. Of the levels that can be compared, (+2/+1) differs most: r²SCAN, HSE06 and DD-RSH-CAM put it 52%, 49% and 46% of the way up their gaps, and differ by 6% of the gap. These results aren't independent: each hybrid starts from r²SCAN's structures and spins and tries no other charge, and r²SCAN takes HSE06's band edges.", "Across a series of dopants on Zn's site in this crystal, r²SCAN, HSE06 and DD-RSH-CAM mostly agree on the trend of the levels that all three give as values. Among 9 dopants, 42 pairs of those levels have the same charges and lie at least 5% of the gap apart in some functional, and all three put 40 of these pairs in the same order. That leaves out any level that one of them doesn't settle, on which they may agree less. On whether a dopant can turn positive, negative, both or neither anywhere in the gap, they agree for 8 of the 11 whose stable charges all three give."]}, "run_times": {"this_property": ["Our DFT code, r²SCAN single point (2 atoms, 6×6×6 k-mesh): 4 s on 4 vCPUs (Intel Xeon).", "Our DFT code, HSE06 single point (2 atoms, 6×6×6 k-mesh): 4 s on 16 vCPUs (Intel Xeon).", "Our DFT code, r²SCAN single point with band energies (2 atoms, 7×7×7 k-mesh, bands at 4 k-points): 4 s on 4 vCPUs (Intel Xeon).", "Our DFT code, r²SCAN DFPT Γ-point phonons, permittivity and Born charges with their ground state (2 atoms, 7×7×7 k-mesh, 10×10×10 k-mesh for the density and further k-points of its own for the field's response): 21 s on 4 vCPUs (Intel Xeon).", "pydefect, finite-size charge corrections, 44 runs: 1 to 3 s each on 4 vCPUs, summing to 90 s.", "Its runs, timed or not, include those on the perfect crystal, and the semilocal search for the defect's structures."]}}